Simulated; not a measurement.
{"formula": "ZnSn0.125Si0.875P2", "space_group": "I-42d", "property": "random alloy", "of": {"alloy": "ZnSn1-xSixP2", "x": 0.875}, "method": {"name": "r²SCAN on a special quasirandom cell of 128 atoms, at 0 K and without the entropy of mixing; the gap is HSE06's without spin–orbit coupling, self-consistent on one k-point, plus what a dense mesh adds in the end members, and with degenerate band edges averaged", "program": "The DFT code, and icet 4.0 for the arrangement", "known_error": "In our tests on 14 alloys of tetrahedral semiconductors, the gap (with spin–orbit coupling, where that was calculated) was on average 0.2 eV narrower than the measured one (mostly at low temperature)."}, "notes": ["A point with no name holds a band edge of an end member, and in the alloy may lie on a valley's slope.", "In our tests two codes' mixing energies differed by up to 1.3 meV per atom, which here would be 0.05 eV in the interaction parameter.", "The cell holds only 4 Sn atoms, so it is a rough stand-in for a random alloy, above all for the bowing.", "The distances are means over each shared site's 4 nearest atoms.", "The formation energy is relative to hcp Zn, diamond Si, grey Sn and black P (measured enthalpies usually start from red P or else from white P, which lies higher).", "Our list of phases has no other structure of this formula, so none was compared.", "Coordinates of k are in the reciprocal axes of the conventional cell."], "structure": {"cell": {"a": 5.41, "c": 10.58}, "sites": [["Zn", "4a", 0, 0, 0], [{"Sn": 0.125, "Si": 0.875}, "4b", 0, 0, 0.5], ["P", "8d", 0.262, 0.25, 0.125]], "relaxed_in": "r²SCAN", "starting_structure": "one between the relaxed ZnSnP2 and ZnSiP2, both begun in the structure of ZnSnP2, which is a calculated one from the Materials Project"}, "values": {"band_gap_eV": 1.95, "band_gap_with_spin_orbit_eV": 1.94, "gap_type": "direct", "valence_top_at": "Γ", "conduction_bottom_at": "Γ", "gaps_to_the_conduction_edge_at_other_points_eV": {"near k = (0.07, 0, 1)": 2.04}, "bowing_at_this_x_eV": 0.35, "end_members_gaps_in_this_structure_eV": {"ZnSnP2": 1.68, "ZnSiP2": 1.98}, "mixing_energy_meV_per_atom": 8.2, "interaction_parameter_eV_per_shared_site": 0.301, "formation_energy_eV_per_atom": -0.38, "density_g_per_cm3": 3.58, "volume_Å3_per_atom": 19.35, "volume_above_vegards_law_percent": 0.0, "mean_nearest_neighbour_distances_Å": {"Sn–P": 2.47, "Si–P": 2.26}}, "ground_state": {"method": "r²SCAN", "program": "dft", "energy_above_hull_meV_per_atom": 8}, "notes_on_the_results": {"notes": ["Two conduction states at Γ cross in this series. One is zinc blende's s-like state, which is the lower of the two in ZnSnP2. The cations' order folds the other to Γ from zinc blende's zone boundary, and it's the lower in ZnSiP2, whose least gap needn't be at Γ. This cell's edge is the folded one, by an unfolding of its semilocal levels onto zinc blende, with the shift that HSE06 gives them in the end members. So its gap at Γ is direct only by folding, and probably absorbs light weakly. The bowing is taken between the end members' HSE06 gaps to that same state, which are 2.03 eV in ZnSnP2 and 1.98 in ZnSiP2.", "The structure is the supercell's average, in ZnSnP2's symmetry, and the atoms lie up to 0.23 Å from its sites. A learned potential took the relaxation's first steps, and DFT finished it."]}, "run_times": {"this_property": ["r²SCAN single point, 8 runs (8 atoms): from 5 s (32 k-points) to 12 s (128 k-points) on 4 vCPUs, summing to 70 s.", "r²SCAN relaxation, 3 runs (8 atoms): from 7 s (36 k-points, 5 steps) to 11 s (75 k-points, 5 steps) on 4 vCPUs, summing to 26 s.", "r²SCAN relaxation (128 atoms, 2×2×2 k-mesh, 4 steps): 2.0 min on 16 vCPUs (AMD EPYC).", "r²SCAN single point with band energies, 6 runs (8 atoms): from 6 s (16 k-points, bands at 5 k-points) to 11 s (75 k-points, bands at 16 k-points) on 4 vCPUs, summing to 54 s.", "r²SCAN single point with band energies (128 atoms, 1 k-point, bands at 9 k-points): 93 s on 16 vCPUs (AMD EPYC).", "r²SCAN+SOC single point with band energies, 3 runs (8 atoms): from 11 s (32 k-points, bands at 9 k-points) to 21 s (16 k-points, bands at 5 k-points) on 4 vCPUs, summing to 47 s.", "The learned potential PET-MAD, first guess at the structure, which DFT may not use (8 atoms): 16 s on 4 vCPUs (AMD EPYC).", "The learned potential PET-MAD, relaxations of the shaken end members, with the choice of their supercell (128 atoms): 62 s on 4 vCPUs (Intel Xeon).", "HSE06 single point with band energies, 4 runs (8 atoms, bands at 5 k-points): from 15 s to 51 s (both of those: 75 k-points) on 16 vCPUs (AMD EPYC), summing to 1.8 min.", "icet and the learned potential PET-MAD, search for a special quasirandom structure, and its relaxation to start DFT from (128 atoms): 45 s on 4 vCPUs (Intel Xeon).", "HSE06 single point with unfolded bands (128 atoms, 1 k-point, bands at 3 k-points): 21 min on 32 vCPUs (AMD EPYC).", "HSE06 single point with unfolded bands, 2 runs (8 atoms, 16 k-points, bands at 2 k-points): 85 s to 2.1 min each on 16 vCPUs (Intel Xeon).", "r²SCAN single point with unfolded bands, 3 runs (bands at 2 k-points): from 5 s (8 atoms, 16 k-points) to 6.0 min (128 atoms, 1 k-point) on 16 vCPUs (Intel Xeon), summing to 6.2 min.", "Together these used 15 vCPU-hours.", "Of these, the runs added for a random alloy's supercell (methods run: r²SCAN, a learned potential, HSE06, r²SCAN+SOC) used 15 vCPU-hours.", "A calculation may also rest on runs that weren't added for it.", "Its runs, timed or not, include those on its pure end members."]}}